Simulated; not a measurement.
{"formula": "CaLaCuSe3", "space_group": "Cmcm", "property": "lattice thermal conductivity", "of": {"temperature_K": 300}, "method": {"name": "harmonic phonons by finite displacements in r²SCAN+rVV10", "program": "Our DFT code for the forces and phonopy 4.13 for the interpolation, with our own scripts for the force constants and sums", "known_error": "In our tests of r²SCAN, 11 of 136 crystals with a measured structure had an imaginary mode, and in 7 crystals whose lowest mode was at 20i to 73i cm⁻¹, VASP's lay within 9 cm⁻¹ of it."}, "notes": ["Wavevectors q are in the reciprocal axes of the conventional cell. After ≡ comes the shortest equivalent one.", "The remaining notes are on the crystal's structure and ground state.", "r²SCAN+rVV10 puts Cu's and Ag's filled d levels too high, so such a compound's gap is typically 0.6 to 1.1 eV too narrow, and can close."], "caution": "Some of these results are doubtful; see the notes after them.", "structure": {"cell": {"a": 4.082, "b": 13.043, "c": 11.192}, "sites": [["Ca", "4c", 0, 0.2453, 0.25], ["La", "4a", 0, 0, 0], ["Cu", "4c", 0, 0.5266, 0.25], ["Se", "4c", 0, 0.9143, 0.25], ["Se", "8f", 0, 0.3516, 0.5847]], "relaxed_in": "r²SCAN+rVV10", "starting_structure": "a calculated one from the Alexandria database"}, "values": {"conductivity_W_per_m_K": null}, "ground_state": {"method": "r²SCAN+rVV10", "program": "our DFT code", "energy_above_hull_meV_per_atom": 53, "magnetic_order": "none"}, "notes_on_the_results": {"notes": ["No conductivity was calculated, since the Boltzmann equation needs every phonon to be real.", "There are imaginary modes at 1 of the 6 wavevectors that were calculated. The lowest calculated mode is 20i cm⁻¹ at the zone-boundary point q = (1, 0, 0) ≡ (0, 1, 0). It has 43% of its kinetic energy on Se, 31% on La and 22% on Ca. Ca moves furthest. So the crystal would probably distort at 0 K, unless zero-point motion prevents it. Heat can make such a structure stable, which harmonic phonons can't show."]}, "run_times": {"this_property": ["Our DFT code, r²SCAN+rVV10 single point (12 atoms, 96 k-points): 31 s on 4 vCPUs (AMD EPYC).", "Our DFT code, r²SCAN+rVV10 single point, 55 runs: from 13 s (12 atoms, 96 k-points) to 46 s (24 atoms, 48 k-points) on 16 vCPUs, summing to 28 min.", "Our DFT code, r²SCAN DFPT permittivity and Born charges with their ground state (12 atoms, 81 k-points, further k-points of its own for the field's response): 53 s on 16 vCPUs (AMD EPYC).", "phonopy, phonon spectrum and thermal properties from given force constants (12 atoms): 3 s on 4 vCPUs (AMD EPYC).", "phonopy, phonon density of states from given force constants (12 atoms): 2 s on 4 vCPUs (AMD EPYC).", "Together these used 7.6 vCPU-hours."]}}